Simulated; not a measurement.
{"formula": "TiGe2", "space_group": "Fddd", "property": "dilute substitutional solute", "of": {"solute": "Sn"}, "method": {"name": "r²SCAN supercell, relaxed in a fixed cell and corrected for its strain", "program": "dft", "known_error": "In pure non-magnetic metals, plain r²SCAN missed 22 measured heats of solution by 0.13 eV on average and up to 0.5, 32 changes of volume by 0.6 Å³ and up to 3.8, with transition metals' the worst, and 18 bindings with a vacancy by 0.07 eV and up to 0.2, and all three heats at saturation were 0.3 to 0.7 eV too high; no compound was checked."}, "notes": ["One atom of Sn took the place of one of Ge or Ti in a supercell of 48 atoms that repeats every 10.0 Å, and the atoms were relaxed in the fixed cell. Each of two unlike sites was calculated.", "No site between the atoms was calculated. Each relaxation kept its starting symmetry, so a lower form with less would have been missed. Zero-point motion and the entropy of vibrations are left out.", "The remaining notes are on the crystal's structure and ground state.", "A real form can lie above another if it is made at high pressure or temperature. DFT can also misrank two forms, as r²SCAN puts rutile above anatase, and hcp Co above bcc."], "caution": "The crystal's structure or ground state is in some doubt; see the notes after the results.", "structure": {"origin_choice": 2, "cell": {"a": 5.031, "b": 8.618, "c": 8.755}, "sites": [["Ti", "8a", 0.125, 0.125, 0.125], ["Ge", "16f", 0.125, 0.4572, 0.125]], "relaxed_in": "r²SCAN", "starting_structure": "a calculated one from the Materials Project"}, "values": {"replaces": "Ge", "heat_of_solution_from_its_element_eV": 0.64, "chemical_potential_of_the_replaced_atom_for_that_heat_from_its_element_eV": 0.0, "heat_of_solution_at_saturation_eV": 0.64, "change_of_volume_Å3_per_solute_atom": 8.0}, "ground_state": {"method": "r²SCAN", "program": "dft", "energy_above_hull_meV_per_atom": 48, "magnetic_order": "none"}, "notes_on_the_results": {"notes": ["Its heat of solution on Ge is 0.64 eV, counted from grey Sn (space group Fd-3m). That is for the growth of the host that favours the solute most, with a chemical potential, counted from the element at 0 K, of 0.00 eV for Ge, in equilibrium with solid Ti₅Ge₄ from the Materials Project. It would be 3.31 eV on Ti, in the growth that favours each. None of the compounds of Sn that were calculated would form first in that growth, so the heat at saturation is the same. The higher that is, the less dissolves. The host lies 48 meV per atom above its competing phases, which set the chemical potentials. Its own atoms' are on average that much higher, and one element's may be several times that, which would shift the heats. r²SCAN puts grey tin about 0.1 eV too low beside the metal, which raises a heat that is counted from it.", "Relaxing moves the nearest atoms: 5 Ti by 0.06 Å outwards on average; 5 Ge by 0.06 Å outwards on average. By the cell's stress and the host's bulk modulus, each atom of Sn would swell the crystal by 8.0 Å³, or 51% of a mean atom's volume. For the fixed cell's strain, 0.02 eV has been taken off its energy there. No moment was put on the solute.", "The remaining notes are on the crystal's structure and ground state.", "Another structure of this formula, one built by analogy with a form of HfGe₂, in space group Cmcm, lies 10 meV per atom below the crystal."]}, "run_times": {"this_property": ["Choice of a supercell: 3 s on 16 vCPUs (AMD EPYC).", "r²SCAN single point, 3 runs (6 atoms, 12×12×12 k-mesh): 22 to 30 s each on 4 vCPUs (AMD EPYC), summing to 79 s.", "r²SCAN single point, 4 runs (48 atoms): from 56 s (3×3×3 k-mesh, spin-polarised) to 2.7 min (6×6×6 k-mesh) on 16 vCPUs (AMD EPYC), summing to 6.9 min.", "r²SCAN relaxation in a fixed cell, 4 runs (48 atoms, 3×3×3 k-mesh): from 33 s (4 steps) to 70 s (5 steps) on 16 vCPUs (AMD EPYC), summing to 3.5 min.", "Together these used 2.9 vCPU-hours.", "Its runs, timed or not, include those on the perfect crystal, but not any shared ones behind its elements' energies and its competing phases."]}}